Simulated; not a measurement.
{"material": "amorphous Sb₁₇Te₄₇Se₃₆", "family": "infrared chalcogenide glasses", "design": {"base": "Te", "second": "Se", "second_percent": 36, "third": "Sb", "third_percent": 17, "fourth": null, "fourth_percent": 0}, "nominal_atomic_percent": {"Sb": 17.0, "Se": 36.0, "Te": 47.0}, "method": "One cell of this glass. A learned potential (a NEP) made a melt of about 100 atoms at 1400 K. The DFT code then cooled it on r²SCAN+rVV10's own forces, from 1200 to 300 K at 14 K/ps under 0.3 GPa, at Γ, with large-core PAW datasets, a cutoff of 300 eV, a smearing of 0.15 eV, steps of 10 fs and a loose convergence of the electrons. It then relaxed the atoms and the volume at 0 K, with its usual datasets. One cell's values scatter about the glass's. The load was chosen to bring six trial glasses near their measured densities when a learned potential cooled them. So fast a quench leaves more disorder than a real glass has, and the composition may really crystallise or unmix. The DFT code calculated the cells in r²SCAN+rVV10 at Γ, without spin. A cell counts as relaxed if no force is over 0.15 eV/Å. A learned potential proposes how the ions follow a strain or a field, and directions in which it slides are pinned. That can leave one cell's modulus a fifth too high. The moduli are Voigt's averages, an upper bound. Neighbours are counted within 0.4 Å of the sum of their covalent radii but not across four-membered rings, and their means are over the atoms. The mean bond length averages each kind of bond's median. The formation energy is from the elements' crystals, in the same build and at the same cutoff but on their own k-meshes, with no correction. The electrons' responses are plain r²SCAN's. ε∞ and the Born charges are by perturbation theory, on a shifted 2×2×2 mesh. The spectrum is the DFT code's, of independent electrons on a 2×2×2 mesh, with the empty bands raised by HSE06's shift. Tauc's line is fitted where α is 100,000 to 400,000 per cm. The index is at 1550 nm, from that spectrum alone. The index leaves out the defects' absorption, below the Tauc gap or under 0.25 eV in r²SCAN. From that cut up to the foot of the range of Tauc's fit, or to 0.2 eV above the cut if that is higher, ε₂ is capped by a curve of Tauc's form, (1 − cut/E)², which is scaled to meet the spectrum there, so that ε₂ falls to zero with no step. That shape is a choice. The cut, and the share of ε₂ that the cap keeps, are the whole glass's. A nearly gapless cell's index can be a fifth from the others'. In plain r²SCAN this cell's gap is 0.78 eV at Γ, but 0.57 eV on the spectrum's mesh, so a gap at Γ overstates its band gap.", "check_against_measurements": "None of these values has been checked against measurements.", "atoms_in_the_cell": {"Sb": 16, "Se": 35, "Te": 46}, "density_g_per_cm3": 5.354, "youngs_modulus_gpa": null, "mean_coordination": 2.289, "mean_bond_length_angstrom": 2.685, "formation_energy_ev_per_atom": 0.009, "refractive_index": 3.848, "tauc_gap_ev": 0.839, "bulk_modulus_gpa": null, "shear_modulus_gpa": null, "electronic_dielectric_constant": 13.643, "hse06_gap_between_levels_at_gamma_ev": 1.093, "failures": ["It gave no ions' response. The learned potential, which proposes the ions' moves, kept sliding into other minima."], "structure_relaxed_by_dft": {"cubic_cell_side_angstrom": 14.861, "positions_angstrom": {"Sb": [[3.317, 4.236, 5.167], [1.101, 3.483, 14.235], [9.93, 3.428, 14.674], [1.192, 6.87, 12.322], [11.453, 4.881, 11.434], [1.986, 9.172, 9.263], [14.843, 12.687, 5.345], [12.003, 2.283, 6.291], [10.08, 8.601, 11.107], [1.802, 0.363, 0.704], [14.076, 10.312, 12.528], [0.012, 9.432, 3.33], [4.645, 13.353, 11.208], [9.686, 11.336, 13.64], [7.151, 4.408, 3.857], [7.499, 3.301, 11.272]], "Se": [[3.401, 5.49, 12.31], [8.477, 7.915, 3.089], [3.556, 3.231, 2.727], [6.356, 3.981, 7.967], [10.674, 5.726, 13.788], [0.825, 6.938, 9.769], [9.723, 1.932, 8.115], [6.641, 2.353, 0.915], [0.62, 1.101, 13.345], [4.603, 6.459, 4.794], [6.366, 10.919, 3.944], [7.582, 9.989, 14.503], [10.956, 9.054, 13.5], [3.081, 6.01, 0.98], [13.809, 9.29, 0.973], [10.672, 3.731, 4.398], [3.99, 14.602, 14.329], [2.564, 7.718, 5.673], [0.045, 4.482, 12.121], [6.608, 9.934, 9.632], [9.359, 8.349, 7.338], [0.694, 12.867, 0.91], [9.451, 2.02, 12.52], [12.734, 13.004, 6.918], [11.105, 11.815, 0.949], [2.769, 0.245, 6.898], [4.711, 4.395, 9.647], [13.298, 11.467, 3.684], [12.302, 2.312, 14.241], [5.373, 0.675, 10.035], [12.253, 7.238, 10.61], [8.066, 5.941, 1.868], [8.916, 5.17, 5.621], [1.827, 14.556, 10.644], [0.391, 10.985, 10.265]], "Te": [[14.738, 5.249, 6.947], [10.962, 11.075, 9.841], [4.912, 2.231, 13.827], [14.69, 3.043, 5.146], [9.535, 14.3, 6.458], [5.346, 2.485, 6.182], [3.142, 9.915, 0.239], [10.027, 11.727, 5.159], [6.914, 13.707, 7.157], [0.353, 9.634, 6.756], [12.191, 4.601, 7.887], [3.862, 0.854, 3.577], [12.539, 8.833, 6.873], [3.477, 9.476, 12.166], [1.541, 2.427, 7.662], [13.827, 6.602, 0.795], [6.755, 4.707, 13.577], [8.505, 11.742, 2.808], [3.533, 10.075, 5.54], [7.556, 13.318, 10.924], [12.48, 7.246, 4.576], [9.044, 5.337, 10.039], [7.133, 7.373, 6.38], [5.886, 7.549, 8.987], [12.338, 12.415, 11.822], [11.813, 0.273, 3.007], [5.217, 7.326, 12.365], [8.707, 1.981, 3.665], [2.371, 11.313, 3.231], [1.186, 12.181, 13.325], [1.839, 13.264, 8.431], [14.539, 0.231, 3.692], [1.032, 6.166, 2.538], [5.982, 12.038, 14.554], [3.195, 2.132, 10.174], [5.258, 12.974, 4.972], [11.272, 0.775, 9.804], [13.716, 3.426, 1.191], [10.909, 8.522, 2.682], [7.669, 14.031, 13.618], [4.507, 11.625, 8.886], [6.41, 0.295, 2.403], [11.67, 14.339, 0.409], [8.337, 10.711, 7.286], [4.7, 7.977, 1.308], [13.51, 0.172, 8.33]]}}, "notes_on_the_results": {"why_null": "Values of youngs_modulus_gpa, bulk_modulus_gpa and shear_modulus_gpa that aren't known to be sound are left out."}, "run_times": ["melt and quench on a learned NEP in LAMMPS, and an anneal on PET-MAD-S 1.6, of which only 4 hot melts are used here, 6 runs (97 to 103 atoms): 973 to 1,121 s each on 4 vCPUs (AMD EPYC).", "r²SCAN+rVV10 dynamics in the DFT code, for one of a quench's four stages, 16 runs (97 to 103 atoms): 179 to 260 s each on one H100.", "r²SCAN+rVV10 relaxation, 4 runs (97 to 103 atoms): 138 to 414 s each on 8 vCPUs (AMD EPYC).", "r²SCAN optical spectrum and HSE06 levels in the DFT code, 4 runs (97 to 103 atoms): 151 to 448 s each on 16 vCPUs (AMD EPYC, Intel Xeon).", "r²SCAN+rVV10 elastic constants in the DFT code, with the ions' moves proposed by the learned potential PET-MAD-S 1.6, 4 runs (97 to 103 atoms): 305 to 466 s each on 16 vCPUs (AMD EPYC, Intel Xeon).", "r²SCAN response to a field in the DFT code, 4 runs (97 to 103 atoms): 25 to 40 s each on one H100.", "r²SCAN+rVV10 force constants in the DFT code, with no result: 127 s on 16 vCPUs (Intel Xeon).", "r²SCAN+rVV10 force constants in the DFT code, along moves proposed by the learned potential PET-MAD-S 1.6, 3 runs (97 to 103 atoms): 178 to 391 s each on 16 vCPUs (Intel Xeon)."]}